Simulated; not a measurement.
{"series": "N between two crystals of Rh(111)", "what_changes": "its amount", "about": "These values are gathered from the members' own records, and the series may have further members that aren't given here. A pair of members is compared in the methods that have both. The methods disagree on it if two put it in opposite orders, each by more than any stated margin, and it's otherwise too close to tell if one is within that margin. Signs are counted likewise. A percentage is null where the mean size is within the margin. Agreement between methods doesn't show that they're right.", "quantities": [{"quantity": "the specific resistance at 300 K, in fΩ m²", "methods_and_checks": ["Landauer transmission at zero bias between perfect leads, by plane-wave DFT, with every method on one structure. The value is 1/G − (1/G₁ + 1/G₂)/2, where G₁ and G₂ are the ballistic conductances of the two leads alone. A join with foreign atoms is in the lowest form that was found with the conductors' faces free to rearrange, and not as a process would leave it. Leads of one conductor are aligned or twinned, so their clean join has no ordinary grain boundary and little or no resistance, whereas two conductors' has its own. Its values can differ twofold between nearly tied forms, or between repeats. This method missed its lab check. On sharp joins of 27 pairs of elemental metals, the main method differed from the resistances measured in cold, mostly sputtered multilayers by a factor of 1.8 on average, with 16 too high, and several off by over threefold. A magnet counted by a quarter of the sum of its two spins' resistances. Without the 4 pairs that mix most in those samples the mean factor was 1.6. Where two pairs' measurements differ by over 75%, it ordered them rightly 83% of the time. Through a layer of h-BN it was many orders of magnitude under the one measurement, whose transferred sheet may not have been in clean contact. We found no usable measurement for a conducting liner, a residue or a compound's join."], "members": [{"member": "about 3 N atoms per nm²", "note": "It has 3.6 per nm². From the bottom up, the repeat's layers of atoms around the N are 9 Rh / 9 Rh / 2 N / 9 Rh / 9 Rh, with 2.2, 1.2, 1.2 and 2.2 Å between their mean heights. The plane there that the fewest bonds between the leads' atoms cross has 80% as many as in the lower crystal, counting a bond as fading from 2.77 to 3.09 Å. Other forms, in r²SCAN: 0.211 (0.01 J/m² higher) and 0.291 (0.03 J/m² higher)."}, {"member": "about 7.5 N atoms per nm²", "note": "It has 7.1 per nm². From the bottom up, the repeat's layers of atoms around the N are 9 Rh / 9 Rh / 2 N / 2 N / 9 Rh / 9 Rh, with 2.3, 1.0, 0.7, 1.0 and 2.3 Å between their mean heights. The plane there that the fewest bonds between the leads' atoms cross has 19% as many as in the lower crystal, counting a bond as fading from 2.77 to 3.09 Å. Other forms, in r²SCAN: 0.619 (0.00 J/m² higher) and 0.639 (0.02 J/m² higher).", "r²SCAN": 0.581, "PBEsol": 0.563, "LAK": 0.598}, {"member": "about 12 N atoms per nm²", "note": "It has 12.4 per nm². From the bottom up, the repeat's layers of atoms around the N are 9 Rh / 9 Rh / 7 N (over 0.7 Å) / 9 Rh / 9 Rh, with 2.3, 1.5, 1.5 and 2.3 Å between their mean heights. One plane there is crossed by no bond of under 3.09 Å between the leads' atoms. Other forms, in r²SCAN: 0.786 (0.03 J/m² higher) and 1.01 (0.07 J/m² higher).", "r²SCAN": 0.827, "PBEsol": 0.784, "LAK": 0.876}]}, {"quantity": "the least work of separation that was found, with the foreign atoms free to take either face, in J/m²", "methods_and_checks": ["Plane-wave DFT, at 0 K, with the other methods as single points. A join with foreign atoms is in the lowest form that was found with the conductors' faces free to rearrange, and not as a process would leave it. Leads of one conductor are aligned or twinned, so their clean join has no ordinary grain boundary and little or no resistance, whereas two conductors' has its own. Its values can differ twofold between nearly tied forms, or between repeats. The work of separation is the least that was found for a cut at the join, with the foreign atoms free to take any place on either face, so a fast crack may need more. The leads' atoms only relax after each such move, though that can rebuild a face. None comes from or goes to the bulk on parting, so the faces keep any vacancies of the join. Works of adhesion missed our lab check, on 12 similar pairs, nearly all with Cu. Clean cells at 0 K differed from the measurements, most of which were made hot, by 99% of their size on average (10 too high)."], "members": [{"member": "about 3 N atoms per nm²", "note": "It has 3.6 per nm². From the bottom up, the repeat's layers of atoms around the N are 9 Rh / 9 Rh / 2 N / 9 Rh / 9 Rh, with 2.2, 1.2, 1.2 and 2.2 Å between their mean heights. The plane there that the fewest bonds between the leads' atoms cross has 80% as many as in the lower crystal, counting a bond as fading from 2.77 to 3.09 Å.", "r²SCAN": 3.25, "PBEsol": 3.62, "RPBE": 2.44}, {"member": "about 7.5 N atoms per nm²", "note": "It has 7.1 per nm². From the bottom up, the repeat's layers of atoms around the N are 9 Rh / 9 Rh / 2 N / 2 N / 9 Rh / 9 Rh, with 2.3, 1.0, 0.7, 1.0 and 2.3 Å between their mean heights. The plane there that the fewest bonds between the leads' atoms cross has 19% as many as in the lower crystal, counting a bond as fading from 2.77 to 3.09 Å.", "r²SCAN": 2.48, "PBEsol": 2.62, "RPBE": 1.64}, {"member": "about 12 N atoms per nm²", "note": "It has 12.4 per nm². From the bottom up, the repeat's layers of atoms around the N are 9 Rh / 9 Rh / 7 N (over 0.7 Å) / 9 Rh / 9 Rh, with 2.3, 1.5, 1.5 and 2.3 Å between their mean heights. One plane there is crossed by no bond of under 3.09 Å between the leads' atoms.", "r²SCAN": 1.98, "PBEsol": 2.06, "RPBE": 0.98}], "agreement": {"margin": 0.05, "all methods": {"on_each_member's_sign": {"agree": 3, "disagree": 0}, "on_each_pair's_order": {"agree": 3, "disagree": 0}}, "PBEsol against r²SCAN": {"on_each_member's_sign": {"agree": 3, "disagree": 0}, "on_each_pair's_order": {"agree": 3, "disagree": 0}, "mean_difference": 0.197, "mean_absolute_difference_as_percent_of_the_mean_size": 7.7, "mean_absolute_difference_in_changes_between_members_as_percent_of_their_mean_size": 22.8}, "RPBE against r²SCAN": {"on_each_member's_sign": {"agree": 3, "disagree": 0}, "on_each_pair's_order": {"agree": 3, "disagree": 0}, "mean_difference": -0.883, "mean_absolute_difference_as_percent_of_the_mean_size": 34.4, "mean_absolute_difference_in_changes_between_members_as_percent_of_their_mean_size": 15.0}}}]}